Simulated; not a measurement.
{"formula": "NiPtZnAl", "space_group": "P4mm", "property": "optical response and colour of a metal", "method": {"name": "r²SCAN", "program": "dft", "known_error": "In our tests on 21 metals, its reflectance near 633 nm missed the measured one by 4 percentage points in the median, but by 19 to 28 in copper, TiN and AuAl₂, and in an earlier test by 38 in VN."}, "notes": ["The spectrum is that of independent particles, without local fields or spin–orbit coupling. The free electrons' damping isn't calculated, but taken as 0.1 eV. The transitions between bands are smeared by 0.1 eV, and their lifetimes, which would smooth peaks and dips, are left out.", "A reflectance is a flat surface's at normal incidence, and the colour is that of its mirror reflection in daylight. They and ε are means over polarisations. The film is free-standing and has that mean ε, and the sunlight is AM1.5G. The sphere is far smaller than the wavelength, and a value for a range is a mean over photon energy. The dip is the lowest clear local minimum from 390 to 750 nm, and its place is only rough.", "The lowest plasmon is taken as the first energy at which ε₁ rises through zero with an ε₂ under 2, or under 5 if that zero is sharp. The strongest peak of energy loss can lie far higher. Over 8 eV ε₁ often grazes zero, so the plasmon can be many eV wide, and another zero could have counted. Its energy hasn't been tested against measurement."], "values": {"unscreened_plasma_energy_of_free_electrons_eV": 6.04, "least_unscreened_plasma_energy_over_polarisations_eV": 5.37, "polarisation_of_plasmon_and_onset": "along c", "lowest_plasmon_eV": 17.48, "interband_onset_eV": null, "reflectance_percent": {"450 nm": 40, "550 nm": 48, "633 nm": 56, "650 nm": 58}, "permittivity_at_633_nm": {"ε1": -4.8, "ε2": 11}, "dip_in_reflectance": {"wavelength_nm": 440, "reflectance_percent": 39}, "interband_ε2": {"0.5 eV": 56, "0.75 eV": 42, "1 eV": 24, "1.25 eV": 14, "1.5 eV": 12, "2 eV": 10, "3 eV": 11, "5 eV": 7.6}, "plasmonic_quality_−ε1/ε2_at_633_nm": 0.44, "colour_CIELAB": {"L*": 76, "a*": 2, "b*": 9, "C*": 9}, "sunlight_absorbed_by_an_opaque_piece_percent": 36, "daylight_through_a_10_nm_film_percent": 38, "width_of_hyperbolic_range_eV": 0.0, "absorption_of_a_small_sphere_in_water_um2_per_um3": {"400 to 700 nm": 22, "700 to 1350 nm": 6.1}, "mean_interband_ε2_from_800_to_2500_nm": 27}, "structure": {"cell": {"a": 2.858, "c": 6.347}, "sites": [["Ni", "1a", 0, 0, 0], ["Pt", "1a", 0, 0, 0.4813], ["Zn", "1b", 0.5, 0.5, 0.7653], ["Al", "1b", 0.5, 0.5, 0.221]], "relaxed_in": "r²SCAN", "starting_structure": "a calculated one from the Alexandria database"}, "ground_state": {"method": "r²SCAN", "program": "dft", "energy_above_hull_meV_per_atom": 35, "magnetic_order": "none"}, "notes_on_the_results": {"notes": ["The free electrons' plasma energy is 6.04 eV (5.4 across c and 7.2 along c). The plasmon is given for light polarised along c, where the crystal conducts best. That polarisation's ε₁ first rises through zero at 2.70 eV, but with an ε₂ of 9.0 that is too damped to count as a plasmon. The lowest zero that is sharp, or has little loss, is the plasmon at 17.48 eV.", "Up to 8 eV, the mean ε₂ of the transitions between bands has a local peak of 12 at 3.2 eV. For light polarised along c, the ε₂ of the transitions between bands is already over 1 at 0.3 eV, the lowest energy that is looked at, so no onset is given. A clear window, in which it stays under 1 just above the plasmon, is looked for only where the plasmon lies under 5 eV.", "At 633 nm, by axis, ε is −1.9 + 12i across c and −11 + 8.4i along c. Depending on the polarisation, it reflects 49% across c and 71% along c, a contrast of 23 points by the unrounded values.", "The absorption of a small sphere of it in water has no strong, clear peak between 0.5 and 5 eV, but rises to 51 μm² per μm³ by 5 eV. The sphere's plasmon needs ε₁ near −3.5 and a small ε₂.", "From 3.11 eV to 5.01 eV, ε₁ is negative for one polarisation and positive for another, and that is the widest of several such stretches. But to count as hyperbolic it has to be larger in size than ε₂ in both, and no such range is 0.05 eV wide. Within that stretch it comes nearest at 3.93 eV, where ε is 2.1 + 7.7i across c and −1.9 + 7.1i along c."]}, "run_times": {"this_property": ["r²SCAN single point with independent-particle optics (4 atoms, 1,152 k-points, 55 bands, k·p interpolation between the k-points): 59 s on 4 vCPUs (Intel Xeon)."]}}